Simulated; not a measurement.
{"formula": "HfZr2Pt4Sb4", "space_group": "I-42m", "property": "dielectric response", "method": {"name": "r²SCAN perturbation theory, at 0 K", "program": "dft", "known_error": "In our tests against measurements, in r²SCAN, electronic permittivities over 5, in transition metals' compounds, were typically 16% too high (12 crystals), and static ones under 20 in those compounds were 13% off (10, mostly measured at room temperature)."}, "notes": ["In our tests on crystals that have gaps under 1.5 eV and no Pb or Bi, the electronic permittivity was up to 40% off.", "The indices and the reflectance, at normal incidence, hold well below the gap and above the vibrations, and the polarisability is by Clausius and Mossotti's relation. A single permittivity is a mean over directions, and the single index and the reflectance follow from the mean electronic permittivity. The principal indices are listed lowest first, and the birefringence is their spread.", "Tensors have x along a and y in the plane of a and b, and a Born tensor is that of the atom at its site's listed position, with a row for each direction of the field. An element's sites are numbered in the structure's order.", "The listed frequencies are harmonic, at Γ and transverse, with each degenerate set given once. Stability away from Γ wasn't calculated.", "The static permittivity is for a cell that keeps its shape, so it leaves out any part from a piezoelectric strain.", "The values leave out spin–orbit coupling.", "The remaining notes are on the crystal's structure and ground state.", "With spin–orbit coupling a gap in r²SCAN is usually too narrow, so it needn't be nearer the real one than the gap without."], "caution": "Some of these results are doubtful; see the notes after them.", "values": {"static_permittivity": 18.4, "electronic_permittivity": 15.7, "ionic_permittivity": 2.66, "refractive_index": 3.96, "principal_refractive_indices": [3.926, 3.984, 3.984], "birefringence": 0.058, "reflectance_below_the_gap": 0.357, "electronic_polarisability_Å3_per_formula_unit": 50.4, "static_permittivity_tensor": [[18.6, 0, 0], [0, 18.6, 0], [0, 0, 18.0]], "electronic_permittivity_tensor": [[15.9, 0, 0], [0, 15.9, 0], [0, 0, 15.4]], "born_charges_e": [{"site": "Hf", "mean": 2.86, "tensor": [[3.04, 0, 0], [0, 3.04, 0], [0, 0, 2.5]]}, {"site": "Zr", "mean": 2.27, "tensor": [[2.21, 0.37, 0], [-0.37, 2.21, 0], [0, 0, 2.41]]}, {"site": "Pt", "mean": -3.07, "tensor": [[-3.07, 0.17, 0.12], [0.17, -3.07, 0.12], [-0.36, -0.36, -3.07]]}, {"site": "Sb1", "mean": 0.96, "tensor": [[1.28, 0, 0], [0, 0.7, 0], [0, 0, 0.9]]}, {"site": "Sb2", "mean": 1.48, "tensor": [[1.43, 0.14, 0], [0.14, 1.43, 0], [0, 0, 1.58]]}], "infrared_active_frequencies_cm-1": [92, 94, 113, 114, 121, 130, 138, 157, 167, 170, 181, 213, 221, 231], "permittivity_that_each_adds": [0.03, 0.09, 0.03, 0.0, 0.01, 0.01, 0.1, 0.12, 0.78, 0.59, 0.59, 0.18, 0.13, 0.0], "other_optical_frequencies_cm-1": [103, 104, 111, 133, 156, 174, 205], "highest_polar_longitudinal_frequency_cm-1": 231}, "structure": {"cell": {"a": 6.37, "c": 12.532}, "sites": [["Hf", "2a", 0, 0, 0], ["Zr", "4d", 0, 0.5, 0.25], ["Pt", "8i", 0.2342, 0.2342, 0.1298], ["Sb", "4c", 0, 0.5, 0], ["Sb", "4e", 0, 0, 0.2661]], "relaxed_in": "r²SCAN", "starting_structure": "a calculated one from the Open Quantum Materials Database"}, "ground_state": {"method": "r²SCAN", "program": "dft", "energy_above_hull_meV_per_atom": 0, "magnetic_order": "none"}, "notes_on_the_results": {"notes": ["The k-mesh may be coarse for the vibrations. It wasn't refined further, since a small error in their forces would change the static permittivity by under 4%.", "Of the 2.66 that the ions add to the mean permittivity, 0.78 comes from the vibration at 167 cm⁻¹ (kinetic energy 63% Sb and 34% Pt), 0.59 from that at 170 cm⁻¹ (42% Pt, 36% Hf and 15% Sb) and 0.59 from that at 181 cm⁻¹ (36% Hf, 33% Sb and 23% Pt). The lowest vibration that adds 0.1 or more is at 157 cm⁻¹ (56% Sb, 25% Pt and 19% Hf), and adds 0.12. The polar vibrations' mean frequency, weighted by what each adds and taken over inverse squares, is 165 cm⁻¹.", "The lowest optical vibration's kinetic energy is 69% Pt and 29% Sb, and the highest one's 63% Zr and 32% Sb.", "The remaining notes are on the crystal's structure and ground state.", "Without spin–orbit coupling, a narrow gap in r²SCAN of a compound of Sb, Te, Hg or Tl can be too wide as well as too narrow."]}, "run_times": {"this_property": ["r²SCAN DFPT Γ-point phonons, permittivity and Born charges with their ground state (11 atoms, 75 k-points, further k-points of its own for the field's response): 56 s on 16 vCPUs (AMD EPYC)."]}}